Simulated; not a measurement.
{"formula": "ErPd2Si", "space_group": "Pnma", "property": "plasma frequency and Fermi velocity", "method": {"name": "r²SCAN", "program": "Our DFT code and BoltzTraP2 26.3.1", "known_error": "In our tests on 28 metals, its plasma frequencies missed the measured ones by 13% in the median and were mostly too high, most of all in the magnets Fe and FeSn, at 1.7 and 2.6 times the measured."}, "notes": ["BoltzTraP2 interpolated the bands from 882 irreducible k-points. The sums over the Fermi surface are at 300 K, without spin–orbit coupling. The plasma frequency is Drude's, unscreened. All electrons are taken to have one mean free path λ, which isn't calculated. Correlations that make electrons heavier are left out.", "The remaining notes are on the crystal's structure and ground state.", "Er is calculated as trivalent, with its 4f electrons held in the core, so their moment and levels are left out. Its PAW file is pslibrary's, regenerated with an added f projector that was set by agreement with VASP."], "values": {"plasma_frequency_eV": 2.49, "rms_fermi_velocity_1e5_m_per_s": 3.62, "resistivity_times_mean_free_path_1e-16_ohm_m2": 30.8, "lowest_plasma_frequency_eV": 2.01, "highest_plasma_frequency_eV": 3.05, "resistivity_times_mean_free_path_along_best_axis_1e-16_ohm_m2": 21.4, "resistivity_times_mean_free_path_along_worst_axis_1e-16_ohm_m2": 47.1}, "structure": {"cell": {"a": 7.237, "b": 6.927, "c": 5.474}, "sites": [["Er", "4c", 0.0277, 0.25, 0.1427], ["Pd", "8d", 0.1785, 0.0515, 0.593], ["Si", "4c", 0.3778, 0.25, 0.858]], "relaxed_in": "r²SCAN", "starting_structure": "a calculated one from the Materials Project"}, "ground_state": {"method": "r²SCAN", "program": "our DFT code", "energy_above_hull_meV_per_atom": 0, "magnetic_order_without_4f_moments": "none"}, "notes_on_the_results": {"notes": ["The plasma frequency is 3.05 eV along b, 2.31 along a and 2.01 along c, with a root mean square of 2.49. On their own k-mesh, these sums have 0.31 states per eV and atom at the Fermi level.", "The resistivity times λ is 21.4 × 10⁻¹⁶ Ω m² along b, 34.2 along a and 47.1 along c, with a harmonic mean of 30.8."]}, "run_times": {"this_property": ["Our DFT code, r²SCAN single point with band energies, 8 runs (16 atoms, 160 k-points): from 16 s (bands at 60 k-points) to 37 s (bands at 441 k-points) on 16 vCPUs (AMD EPYC), summing to 3.7 min.", "BoltzTraP2, band interpolation and Boltzmann transport, 4 runs (16 atoms): from 3 s (5 bands, 60 irreducible k-points) to 7 s (7 bands, 882 irreducible k-points) on 4 vCPUs (AMD EPYC), summing to 16 s.", "Together these used 60 vCPU-minutes."]}}